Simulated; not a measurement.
{"film": "amorphous In–Ga–Zn oxide (In:Ga:Zn = 1:3:2)", "defect": "one added H", "series": "Added H atoms in amorphous In–Ga–Zn oxide (In:Ga:Zn = 1:3:2), from site to site", "method": "Plane-wave PAW DFT in our DFT code, at the one k-point (¼, ¼, ¼) and at the film's own fixed lattice. r²SCAN found the structures, with the middle of a smooth cutoff at 330 eV in the searches and then at 540 eV. HSE06, DD-PBE0 and HISS are single points at those structures, at 510 eV. DD-PBE0 has 1/ε∞ = 0.294 of exact exchange, by the film's calculated ε∞, and HISS is a double range-separated hybrid. An even number of electrons was relaxed without spin, and then tested for a lower magnetic state in r²SCAN, but in the hybrids only at saddles with a narrow gap. \"HSE06, relaxed\" is no single point, but has each structure converged again in HSE06. At each charge DFT relaxed starting structures about the site, and for a full shell that stayed there a learned potential proposed more. The lowest form at the site was taken, which needn't be the lowest in the cell. Where hops were searched, it then settled, step by step, into any lower minimum that it reaches with its electrons kept, either over less than 0.2 eV or, if that minimum is no hop away, by a way no higher than its lowest hop. Values are for the settled form unless they say otherwise. H was searched throughout one sphere, of radius 3.5 Å about an O, so its forms lie at different places. At +1 it's a hydroxyl. At −1 it was searched as H⁻ on metal, and separately as a hydroxyl beside two electrons that metals trap within 4.2 Å of the H, and a level takes the lower of those in each method unless it says otherwise. That second search mostly began by drawing two metals together as the O between them made way. It had no learned potential, hops or settling, so how fast its form arises is unknown, and charge 0 wasn't started from it. A hop moves an O or H by over 1.5 Å to another site, or changes what an H is bonded to. It keeps any trapped electrons at every minimum and saddle on its way, and in r²SCAN has a barrier back of at least 0.15 eV. Its barrier is r²SCAN's highest saddle over the start, with no zero-point energy or correction for images. Where it has several, those within 0.1 eV of that one were tested too, and some lower ones, as where its prefactor is large. Its rate adds the waiting time over any of them that lengthens the wait by a quarter or more in some method. An untested one may still be the slowest. A rate is along that one way, and counts no time in any minimum but the start. A hop's end may fall further. A single hop may be undone, so these aren't the activation energies of diffusion. Climbing-image nudged elastic bands (NEBs) ran towards the likeliest neighbouring minima. A saddle was sought at each hump, and any that converged was relaxed down both sides, until saddles, or NEBs with no hump, joined the two ends, or a few rounds had run. The lowest hops found are given, with each sort of end in turn. Rates are from harmonic transition-state theory with quantum modes and no thermal expansion, times Skodje and Truhlar's tunnelling factor for a parabolic barrier. A prefactor is one saddle's rate divided by exp(−barrier/kT), so it includes the zero-point energy, which the barrier leaves out. Every method's rate has r²SCAN's prefactor, in which any other mode within 15 cm⁻¹ of zero counts as 15. The modes are the whole cell's, at the lower cutoff. Structures and charges are r²SCAN's. In, Ga and Zn count as bonded to O within 2.65, 2.35 and 2.5 Å, and to H within 2.45, 2.2 and 2.25. A bond to O is broken or made if it passes that by 0.15 Å on both sides. Coordinates are in Å from the O, the vacant site, the H or the middle of two H.", "film's_making": "The film is modelled by 8 cubic, periodic and stoichiometric cells of 168 atoms, with no surface and no hydrogen of their own. A learned potential cooled each from a melt, at 10 K/ps from 1,900 to 700 K, at no pressure. r²SCAN relaxed the cells to zero pressure, though a cube keeps a shear stress of about 1 GPa, and aged them: it put a vacancy (neutral, and +2) or a proton at each O, or a hydride beside each metal atom, relaxed, undid that and relaxed again, and kept any form that was over 0.04 eV lower with no O–O or metal–metal bond. A wider search can still find lower ones. A sputtered or ALD film isn't made so, and its structure may differ.", "known_errors": "At 34 sites r²SCAN's search was repeated with twice the effort and another seed. Of their 50 lowest barriers, 37 stayed within 0.05 eV. The rest moved by a median of 24%, and three several-fold, mostly as the defect began in another form. At the full cutoff and with opposite finite differences, 12 hops' r²SCAN prefactors moved by 0.08 of a decade (root mean square; 20%), but the harmonic approximation itself wasn't tested. Converged again in cells eight times as large, in r²SCAN at the lower cutoff, 61 barriers moved by 0.10 eV (root mean square; 12% of their mean), and most where the defect rearranges the film widely. Nine more had saddles whose filled level lay over r²SCAN's conduction edge or within 0.3 eV of it, and at least four of those ionised. Even with their electrons kept at the defect, the nine fell by 25% on average (17% in HSE06 at those structures), and two by over 75%. At the same structures, 31 r²SCAN barriers differed in VASP by 0.05 eV (root mean square; 6%). Against the RPA at the same structures, 36 barriers of defects with H were on average 12% lower in r²SCAN, and 7 to 8% in HSE06 and DD-PBE0, while HISS's scattered by 12%. For 24 of bare vacancies, the root mean square difference was 5% in HSE06 and DD-PBE0, 10% in r²SCAN and 14% in HISS. ", "lab_check": "We found no measurement of single hops in a film, or of H⁻'s, so only H⁺'s long-range diffusion was tested. For H⁺ in crystalline In₂O₃, HSE06's diffusivity at 450 °C was 6 times the measured one, within our bar of 30 times, but its activation energy was 44% (0.21 eV) too high, which misses our bar of 25%. In amorphous InGaZnO₄, HSE06's diffusivity (a geometric mean of eight cells) was off from four measured ones by a factor of 12 (from the logarithms' root mean square), within the bar of 30, being about 12 times too low at 100 °C and 19 times too high at 400. Its activation energy was 54% (0.44 eV) over the slope through those four, which misses the bar of 25%, and the other methods' were 46 to 68% over. The search was widened after the first comparison, in which HSE06 had a factor of 14 and 61%. The four are from one study, by way of a later paper's figure, of films rich in H whose ratio we took to be 1:1:1, and don't lie on one line: deuterium's slope up to 200 °C is 0.89 eV, and H's from 300 °C is 1.29. In crystalline ZnO, where we set no bar as measured slopes disagree, HSE06's diffusivity at 300 °C was about 85 times two measured ones, which traps may lower. Models of films' anneals and transistors' drift that were built on like calculations have missed their tests against measurements.", "cell": {"atoms": "In12 Ga36 Zn24 O96", "side_Å": 12.89, "film's_density_g/cm³": 5.48}, "site": "cell 5, site 165, an O that was chosen at random, apart from its cell's others", "charges": [{"charge": "+1", "start": {"hydrogen_is": "a hydroxyl", "hydrogen": [{"nearest_O_Å": 0.968, "next_O_Å": 2.25, "between_those_O_Å": 3.2, "nearest_O's_metals": "Ga at 1.88 Å (5 O), In at 2.59 Å (6 O)", "Bader_charge_e": 0.57}]}, "search": "19 relaxations at neighbouring places, 41 NEBs and 26 saddles", "hops": [{"hop": "the proton moves to another O", "saddles_on_the_way": 3, "at_the_highest": "a rearrangement on the way", "H_moves_Å": [1.11], "film's_change": {"furthest_move": "Ga by 1.25 Å", "move_over_0.5_Å": "1 Ga and 3 O", "bonds_broken": "2 Ga–O", "bonds_made": "1 In–O and 1 Ga–O"}, "saddle": {"its_unstable_mode_moves_most": "Ga", "hydrogen": [{"nearest_O_Å": 0.995, "next_O_Å": 1.7, "between_those_O_Å": 2.68, "nearest_O's_metals": "Ga at 1.87 Å (4 O), Ga at 2.15 Å (4 O)", "Bader_charge_e": 0.62}], "moving_O's_metals": "Ga at 1.89 Å (5 O), In at 2.10 Å (5 O), In at 2.53 Å (6 O)", "atoms_within_3.5_Å_of_the_moving_O_xyz": "O 0.00 0.00 0.00; Ga 0.75 1.54 0.81; In -0.87 0.31 -1.89; Ga -0.07 -2.20 0.85; In 2.25 -0.54 -1.04; O 2.41 0.68 0.57; O 1.57 -2.26 0.06; O 0.80 -0.98 -2.59; O -1.10 -2.59 -0.62; O -0.97 2.54 1.36; O -2.07 1.88 -1.27; O 0.91 2.96 -0.42; O -0.90 -1.80 2.45", "imaginary_wavenumber_cm⁻¹": 93}, "end": {"hydrogen_is": "a hydroxyl", "hydrogen": [{"nearest_O_Å": 1.053, "next_O_Å": 1.44, "between_those_O_Å": 2.48, "nearest_O's_metals": "Zn at 2.00 Å (4 O), Zn at 2.05 Å (4 O), In at 2.30 Å (5 O)", "Bader_charge_e": 0.63}]}, "end_over_the_start_eV": {"r²SCAN": 0.33, "HSE06": 0.2, "DD-PBE0": 0.17, "HISS": 0.12, "HSE06, relaxed": 0.2}, "barrier_eV": {"r²SCAN": 0.51, "HSE06": 0.44, "DD-PBE0": 0.45, "HISS": 0.48, "HSE06, relaxed": 0.44}, "barrier's_range_across_methods": {"eV": 0.07, "percent_of_their_mean": 15}, "zero-point_change_eV": 0.02, "rates": {"100 °C": {"prefactor_THz": 0.23, "log10_of_the_rate_per_second": {"r²SCAN": 4.5, "HSE06": 5.4, "DD-PBE0": 5.3, "HISS": 4.9, "HSE06, relaxed": 5.4}, "range_in_decades": 0.9, "H's_rate_over_D's": 1.1}, "250 °C": {"prefactor_THz": 0.23, "log10_of_the_rate_per_second": {"r²SCAN": 6.4, "HSE06": 7.1, "DD-PBE0": 7.0, "HISS": 6.8, "HSE06, relaxed": 7.1}, "range_in_decades": 0.7, "H's_rate_over_D's": 1.1}, "400 °C": {"prefactor_THz": 0.22, "log10_of_the_rate_per_second": {"r²SCAN": 7.5, "HSE06": 8.0, "DD-PBE0": 8.0, "HISS": 7.8, "HSE06, relaxed": 8.0}, "range_in_decades": 0.5, "H's_rate_over_D's": 1.1}}}, {"hop": "the proton moves to another O", "saddles_on_the_way": 1, "H_moves_Å": [2.21], "film's_change": {"furthest_move": "O by 0.90 Å", "move_over_0.5_Å": "2 O", "bonds_broken": "1 Zn–O", "bonds_made": "1 Ga–O"}, "saddle": {"its_unstable_mode_moves_most": "H", "hydrogen": [{"nearest_O_Å": 1.167, "next_O_Å": 1.36, "between_those_O_Å": 2.42, "nearest_O's_metals": "Zn at 2.01 Å (4 O), Zn at 2.02 Å (4 O), In at 2.16 Å (6 O)", "Bader_charge_e": 0.6}], "atoms_within_3.5_Å_of_the_moving_H_xyz": "H 0.00 0.00 0.00; O -0.23 0.60 0.98; O 0.81 -0.88 -0.64; In 0.91 -1.12 1.63; Zn 1.21 1.92 0.47; O 0.36 2.41 -1.23; Ga 0.39 -1.91 -2.10; O 2.56 0.65 1.19; O -0.93 -2.28 1.59; Zn -1.76 1.58 1.84; Ga -1.52 2.61 -1.22; O -1.05 -1.07 -3.09", "imaginary_wavenumber_cm⁻¹": 1042}, "end": {"hydrogen_is": "a hydroxyl", "hydrogen": [{"nearest_O_Å": 0.97, "next_O_Å": 2.71, "between_those_O_Å": 2.96, "nearest_O's_metals": "Zn at 2.08 Å (4 O), Zn at 2.11 Å (4 O), In at 2.20 Å (6 O)", "Bader_charge_e": 0.57}]}, "end_over_the_start_eV": {"r²SCAN": 0.9, "HSE06": 0.92, "DD-PBE0": 0.92, "HISS": 0.94, "HSE06, relaxed": 0.92}, "barrier_eV": {"r²SCAN": 1.43, "HSE06": 1.47, "DD-PBE0": 1.5, "HISS": 1.54, "HSE06, relaxed": 1.47}, "barrier's_range_across_methods": {"eV": 0.11, "percent_of_their_mean": 7}, "zero-point_change_eV": -0.1, "rates": {"100 °C": {"prefactor_THz": 98.0, "log10_of_the_rate_per_second": {"r²SCAN": -5.3, "HSE06": -5.8, "DD-PBE0": -6.2, "HISS": -6.8, "HSE06, relaxed": -5.8}, "range_in_decades": 1.4, "H's_rate_over_D's": 5.2}, "250 °C": {"prefactor_THz": 27.0, "log10_of_the_rate_per_second": {"r²SCAN": -0.4, "HSE06": -0.7, "DD-PBE0": -1.0, "HISS": -1.4, "HSE06, relaxed": -0.7}, "range_in_decades": 1.0, "H's_rate_over_D's": 3.2}, "400 °C": {"prefactor_THz": 14.0, "log10_of_the_rate_per_second": {"r²SCAN": 2.4, "HSE06": 2.2, "DD-PBE0": 2.0, "HISS": 1.6, "HSE06, relaxed": 2.2}, "range_in_decades": 0.8, "H's_rate_over_D's": 2.5}}}, {"hop": "the proton moves to another O", "saddles_on_the_way": 3, "H_moves_Å": [2.1], "film's_change": {"furthest_move": "Ga by 1.35 Å", "move_over_0.5_Å": "1 Ga, 2 O and 1 In", "bonds_broken": "3 Ga–O", "bonds_made": "1 In–O and 1 Ga–O"}, "saddle": {"its_unstable_mode_moves_most": "H", "hydrogen": [{"nearest_O_Å": 1.154, "next_O_Å": 1.31, "between_those_O_Å": 2.41, "nearest_O's_metals": "Ga at 1.89 Å (5 O), Ga at 1.92 Å (4 O)", "Bader_charge_e": 0.58}], "atoms_within_3.5_Å_of_the_moving_H_xyz": "H 0.00 0.00 0.00; O 1.05 0.05 0.47; O -0.93 -0.49 -0.79; Ga 0.86 -1.77 0.01; Ga 1.31 1.83 -0.20; Ga -1.33 1.10 -1.63; O 0.33 1.90 -1.77; Zn -2.20 -1.38 0.41; O -0.56 -2.46 0.95; O -2.19 1.80 -0.06; O 0.48 2.66 1.23; O 1.68 -2.07 -1.63; Ga -1.35 3.02 1.13", "imaginary_wavenumber_cm⁻¹": 634}, "end": {"hydrogen_is": "a hydroxyl", "hydrogen": [{"nearest_O_Å": 0.98, "next_O_Å": 1.95, "between_those_O_Å": 2.8, "nearest_O's_metals": "Ga at 1.89 Å (4 O), Zn at 2.03 Å (4 O)", "Bader_charge_e": 0.56}]}, "end_over_the_start_eV": {"r²SCAN": 1.15, "HSE06": 1.11, "DD-PBE0": 1.09, "HISS": 1.06, "HSE06, relaxed": 1.1}, "barrier_eV": {"r²SCAN": 1.51, "HSE06": 1.49, "DD-PBE0": 1.49, "HISS": 1.53, "HSE06, relaxed": 1.49}, "barrier's_range_across_methods": {"eV": 0.04, "percent_of_their_mean": 3}, "zero-point_change_eV": -0.06, "rates": {"100 °C": {"prefactor_THz": 15.0, "log10_of_the_rate_per_second": {"r²SCAN": -7.2, "HSE06": -6.9, "DD-PBE0": -7.0, "HISS": -7.5, "HSE06, relaxed": -6.9}, "range_in_decades": 0.6, "H's_rate_over_D's": 3.3}, "250 °C": {"prefactor_THz": 6.7, "log10_of_the_rate_per_second": {"r²SCAN": -1.7, "HSE06": -1.5, "DD-PBE0": -1.6, "HISS": -1.9, "HSE06, relaxed": -1.5}, "range_in_decades": 0.4, "H's_rate_over_D's": 2.5}, "400 °C": {"prefactor_THz": 4.3, "log10_of_the_rate_per_second": {"r²SCAN": 1.4, "HSE06": 1.5, "DD-PBE0": 1.4, "HISS": 1.2, "HSE06, relaxed": 1.5}, "range_in_decades": 0.3, "H's_rate_over_D's": 2.1}}}]}, {"charge": "−1", "start": {"hydrogen_is": "H on metal", "hydrogen": [{"nearest_O_Å": 2.535, "its_metals": "Ga at 1.58 Å (3 O)", "Bader_charge_e": -0.42}]}, "search": "22 relaxations at neighbouring places, 21 NEBs and 29 saddles", "ionising": "It can give electrons to the conduction band, as it becomes a hydroxyl. In r²SCAN the lowest such way found has its top 1.58 eV over the start. That is only an upper bound, and has no rate, since the band lies well over its true edge at this k-point.", "hops": [{"hop": "H moves among the metals", "saddles_on_the_way": 1, "H_moves_Å": [1.89], "film's_change": {"furthest_move": "O by 1.23 Å", "move_over_0.5_Å": "4 O, 1 Ga and 1 Zn", "bonds_broken": "1 Ga–O and 2 Zn–O", "bonds_made": "1 Ga–O and 1 Zn–O"}, "saddle": {"its_unstable_mode_moves_most": "O", "hydrogen": [{"nearest_O_Å": 2.382, "its_metals": "Zn at 1.73 Å (3 O), Ga at 2.02 Å (4 O)", "Bader_charge_e": -0.46}], "moving_O's_metals": "Zn at 1.94 Å (4 O), Zn at 1.96 Å (4 O), In at 2.04 Å (5 O)", "atoms_within_3.5_Å_of_the_moving_O_xyz": "O 0.00 0.00 0.00; Zn 0.62 1.30 1.31; Zn -1.64 0.97 -0.45; In 1.06 -1.66 -0.55; H -0.51 0.38 -2.42; Zn 1.01 1.12 -2.04; O -1.14 2.12 1.23; O 2.48 -0.10 -1.46; O 1.02 -2.40 1.48; O -0.77 -2.80 -0.93; Zn -2.22 -2.18 0.12; O -0.02 0.57 3.11; Zn 0.48 -1.25 2.89; O 2.50 1.42 1.45; O -3.18 -0.43 -0.36; O 2.15 2.50 -1.05", "imaginary_wavenumber_cm⁻¹": 112}, "end": {"hydrogen_is": "H on metal", "hydrogen": [{"nearest_O_Å": 2.437, "its_metals": "Zn at 1.65 Å (3 O), Zn at 1.74 Å (4 O)", "Bader_charge_e": -0.44}]}, "end_over_the_start_eV": {"r²SCAN": 0.79, "HSE06": 0.78, "DD-PBE0": 0.78, "HISS": 0.8, "HSE06, relaxed": 0.78}, "barrier_eV": {"r²SCAN": 1.28, "HSE06": 1.3, "DD-PBE0": 1.32, "HISS": 1.43, "HSE06, relaxed": 1.3}, "barrier's_range_across_methods": {"eV": 0.15, "percent_of_their_mean": 11}, "zero-point_change_eV": -0.04, "rates": {"100 °C": {"prefactor_THz": 7.8, "log10_of_the_rate_per_second": {"r²SCAN": -4.5, "HSE06": -4.6, "DD-PBE0": -5.0, "HISS": -6.4, "HSE06, relaxed": -4.6}, "range_in_decades": 2.0, "H's_rate_over_D's": 1.4}, "250 °C": {"prefactor_THz": 6.0, "log10_of_the_rate_per_second": {"r²SCAN": 0.4, "HSE06": 0.3, "DD-PBE0": 0.0, "HISS": -1.0, "HSE06, relaxed": 0.3}, "range_in_decades": 1.4, "H's_rate_over_D's": 1.2}, "400 °C": {"prefactor_THz": 5.2, "log10_of_the_rate_per_second": {"r²SCAN": 3.1, "HSE06": 3.0, "DD-PBE0": 2.8, "HISS": 2.0, "HSE06, relaxed": 3.0}, "range_in_decades": 1.1, "H's_rate_over_D's": 1.2}}}, {"hop": "H moves among the metals", "saddles_on_the_way": 1, "H_moves_Å": [2.04], "film's_change": {"furthest_move": "Ga by 1.13 Å", "move_over_0.5_Å": "1 Ga and 3 O", "bonds_broken": "1 Zn–O", "bonds_made": "1 In–O and 2 Ga–O"}, "saddle": {"its_unstable_mode_moves_most": "H", "hydrogen": [{"nearest_O_Å": 2.561, "its_metals": "Zn at 1.64 Å (4 O)", "Bader_charge_e": -0.43}], "atoms_within_3.5_Å_of_the_moving_H_xyz": "H 0.00 0.00 0.00; Zn -0.89 -0.95 -1.00; O -2.33 -0.96 0.43; O 0.37 -0.49 -2.65; O 0.97 -2.44 -0.71; Ga 1.88 -1.11 -1.67; O -0.90 1.98 -1.72; O 0.64 -1.47 2.36; Ga 0.47 -2.73 1.03; O 2.91 0.24 -1.01; Ga -2.75 0.49 1.41; Ga -0.05 3.16 -0.47; O 1.77 2.82 -0.36; Ga 0.02 1.20 -3.22", "imaginary_wavenumber_cm⁻¹": 98}, "end": {"hydrogen_is": "H on metal", "hydrogen": [{"nearest_O_Å": 2.392, "its_metals": "Zn at 1.68 Å (3 O), Ga at 1.75 Å (4 O)", "Bader_charge_e": -0.45}]}, "end_over_the_start_eV": {"r²SCAN": 1.08, "HSE06": 1.13, "DD-PBE0": 1.16, "HISS": 1.24, "HSE06, relaxed": 1.13}, "barrier_eV": {"r²SCAN": 1.35, "HSE06": 1.45, "DD-PBE0": 1.48, "HISS": 1.57, "HSE06, relaxed": 1.45}, "barrier's_range_across_methods": {"eV": 0.21, "percent_of_their_mean": 14}, "zero-point_change_eV": -0.05, "rates": {"100 °C": {"prefactor_THz": 9.0, "log10_of_the_rate_per_second": {"HSE06": -6.6, "DD-PBE0": -7.1, "HISS": -8.2, "HSE06, relaxed": -6.6}, "range_in_decades": 1.6, "H's_rate_over_D's": 1.4}, "250 °C": {"prefactor_THz": 6.7, "log10_of_the_rate_per_second": {"HSE06": -1.1, "DD-PBE0": -1.4, "HISS": -2.3, "HSE06, relaxed": -1.1}, "range_in_decades": 1.1, "H's_rate_over_D's": 1.2}, "400 °C": {"prefactor_THz": 5.7, "log10_of_the_rate_per_second": {"HSE06": 1.9, "DD-PBE0": 1.7, "HISS": 1.0, "HSE06, relaxed": 1.9}, "range_in_decades": 0.9, "H's_rate_over_D's": 1.2}}, "notes": ["At the saddle, in r²SCAN, the highest filled level lies over the conduction edge or within 0.3 eV of it, so in a larger cell the band may take its electrons."]}]}], "note_on_the_runs": "A run of rough relaxations has up to four, with the time of all and the steps of the longest.", "run_times": ["rough r²SCAN relaxations of a search, in our DFT code, 6 runs (169 atoms): 341 to 697 s each on 8 vCPUs (AMD EPYC).", "rough r²SCAN relaxations of a search, in our DFT code, 5 runs (169 atoms): 233 to 491 s each on 4 vCPUs (AMD EPYC).", "rough r²SCAN bands, with their saddles and descents, in our DFT code, 62 runs (169 atoms): 159 to 7,321 s each on 8 vCPUs (AMD EPYC, Intel Xeon).", "r²SCAN saddle search and single point, in our DFT code, 6 runs (169 atoms): 236 to 299 s each on 8 vCPUs (AMD EPYC, AMD EPYC 9755).", "single points in HSE06, DD-PBE0, HISS, with the search for lower states, in our DFT code, 6 runs (169 atoms): 39 to 48 s each on one H100.", "HSE06 saddle search and single point, in our DFT code, 3 runs (169 atoms): 26 to 30 s each on one H100.", "r²SCAN relaxation and single point, in our DFT code, 5 runs (169 atoms): 156 to 621 s each on 8 vCPUs (AMD EPYC, Intel Xeon).", "HSE06 relaxation and single point, in our DFT code, 3 runs (169 atoms): 23 to 24 s each on one H100.", "the whole cell's rough r²SCAN force constants, by finite differences, in our DFT code, 5 runs (169 atoms): 174 to 183 s each on one H100.", "single points in HSE06, DD-PBE0, HISS, with the search for lower states, in our DFT code, 4 runs (169 atoms): 44 to 112 s each on one H200.", "HSE06 saddle search and single point, in our DFT code, 2 runs (169 atoms): 25 to 27 s each on one H200.", "HSE06 relaxation and single point, in our DFT code, 2 runs (169 atoms): 20 to 29 s each on one H200.", "the whole cell's rough r²SCAN force constants, by finite differences, in our DFT code, 3 runs (169 atoms): 187 to 198 s each on one H200.", "single points in r²SCAN, HSE06, DD-PBE0, HISS, with the search for lower states, in our DFT code, 2 runs (169 atoms): 46 to 50 s each on one H100."]}